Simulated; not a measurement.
{"fragment": "CHC", "formula": "C2H", "covered_by": "CO*, 6 in the cell, or 6.0 a nm²", "face": "Rh(111)", "about": "Part of a network of reactions for the thermal atomic layer deposition of Rh on itself. The slab was cut from the crystal at rev-vdW-DF2's lattice (a = 3.811 Å), and is 6.6 Å thick, with its lowest 50% of atoms held. In rev-vdW-DF2's tests of this slab with Cl, CO and an adatom, a finer k-mesh than the energies' moved an energy of adsorption by up to 0.01 eV (0.6%), a wider cell (where the site was the same) by 0.04 eV (2.1%), and more held layers by 0.06 eV (3.0%), where the percentages are of those energies' mean size. The clean slab has no moment in rev-vdW-DF2, but r²SCAN+rVV10 has a magnetic state that is 3 meV an atom lower, which isn't used.", "method": "Plane-wave PAW DFT in our DFT code. rev-vdW-DF2 made the structures and vibrations, from starts that learned potentials proposed, and r²SCAN+rVV10, optB88-vdW and RPBE are single points on those structures. optB88-vdW is close kin to rev-vdW-DF2, so their agreement shows little. RPBE has no dispersion, so it binds large fragments too weakly, to the slab and to each other. A star marks what is adsorbed. Energies are electronic, with no zero-point energy unless they say so. PET-MAD ran with D3 dispersion. The slab is Rh64, with its lowest 32 atoms held, in a cell of 1.01 nm² by 22.5 Å, with a dipole correction. Its k-mesh is 2×2 shifted for structures and 3×3 shifted for energies, which are extrapolated from a Gaussian smearing of 0.2 eV. Each energy had a search for lower electronic states. rev-vdW-DF2's also tested for a magnet, and the other methods have spin only where it found one. In a bond or a structure the slab's atoms are marked (s) and the layer's (l), and z is from the slab's highest atom under the layer alone. Atoms count as bonded within 1.22 times the sum of their covalent radii plus 0.1 Å, and hollows of different stacking aren't told apart. Wavenumbers are with the slab held still, so by the reduced mass the stretch of a bond to one of its atoms is too low, by up to about half where that atom is much the lighter. The layer is held still too, so the stretch of a heavy atom's bond to one of its light atoms can be several times too low. The layer's copies are spectators, and whatever the equation names is added to them. Every structure has that same count, which stay whole on the slab but are arranged anew, and its energy is taken against the layer alone, as its own search arranged it, which needn't be the lowest way. What is added can squeeze the spectators into the rest of a small cell, which can cost more than on a wide face at this coverage. Only a metal atom that is added, bare or in a complex, may bond to spectators, and not if one of its ligands is their like. Any other bond to one counts as another species, and so as another step. Whether such a layer would form, or last at a process's temperature, isn't tested here.", "the_layer_alone_in_rev-vdW-DF2": {"copies_by_their_bonds": {"C to 3 Rh": 6}}, "known_errors": ["Against 9 binding energies of H, O and small molecules on Ru, Rh and Ir, derived from measurements, the mean absolute error was 0.33 eV (29% of the mean size) in rev-vdW-DF2, 0.49 (43%) in r²SCAN+rVV10, 0.33 (29%) in optB88-vdW and 0.29 (25%) in RPBE. In rev-vdW-DF2, all of them were too strong. RPBE's error is mostly that of NH₃ and two alkanes, which it binds too weakly or not at all. In rev-vdW-DF2, 7 differences between them of over 0.2 eV (0.61 on average) were 25% off, and 100% had the right sign. So rev-vdW-DF2 missed our pass mark (0.2 eV and 25%, with differences under 50% off and 85% right in sign). Trends between faces are barely tested. No measured case had a halogen, a precursor or a large ligand, or was on Mo or a compound.", "That check is of clean faces. Among spectators only two values were checked, water's binding among O on Ru and CO's barrier to burning among O on Rh (with 0.44 of a layer, against the measured 0.5), and the mean absolute error was 0.18 eV (20% of the mean size) in rev-vdW-DF2, 0.33 (37%) in r²SCAN+rVV10, 0.18 (21%) in optB88-vdW and 0.27 (30%) in RPBE. These are too few for a pass.", "A lower arrangement may exist. A fragment that is no step's reactant has seldom had such a start.", "Of 161 random states and tops on covered faces, a search twice as long from another seed found one lower by over 0.1 eV for 29 (18%), by 1.12 eV at most, and only a higher one for 25. It found one for 1 of the 2 that had none.", "In 14 random cases with no spin in the narrower cells, VASP's r²SCAN+rVV10 gave the saddles' heights over their two ends within 0.008 eV of this program's on average (1.0% of their mean size), and 0.04 eV at worst."], "search": "The learned potential PET-MAD relaxed 56 starts, and then 32 changes to the lowest. Another learned potential relaxed the lowest again. DFT relaxed 5 of the proposed structures.", "reaction": "2 CH4(g) → CHC* + 3.5 H2(g)", "its_energy_eV": {"covered": {"rev-vdW-DF2": 2.68, "r²SCAN+rVV10": 2.82, "optB88-vdW": 2.73, "RPBE": 3.41, "range": "0.73 eV, 25% of their mean size (0.14 eV without RPBE)", "signs": "agree"}, "clean": {"rev-vdW-DF2": 2.44, "r²SCAN+rVV10": 2.57, "optB88-vdW": 2.57, "RPBE": 3.2}}, "rise_from_the_clean_face_eV": {"rev-vdW-DF2": 0.24, "r²SCAN+rVV10": 0.25, "optB88-vdW": 0.16, "RPBE": 0.21, "range": "0.09 eV, 42% of their mean size (0.09 eV without RPBE)", "signs": "agree"}, "in_rev-vdW-DF2": {"bonded": "C to 3 Rh (×2)", "bonded_on_the_clean_face": "C to 3 Rh (×2)", "bonds_to_the_slab_Å": {"C1–Rh(s)": [1.93, 2.02, 2.03], "C2–Rh(s)": [2.19, 2.24, 2.28]}, "own_bonds_Å": {"C1–C2": 1.37, "C2–H3": 1.09}, "bader_charge_e": -0.41, "bader_charges_e": {"C1": -0.33, "C2": -0.24, "H3": 0.15}, "work_function_eV": {"the_layer_alone": 6.9, "with_it": 6.54}, "wavenumbers_cm-1": "146 287 396 418 513 727 909 1313 3064", "to_the_nearest_spectators_Å": ["C2–C(l) 3.04", "C1–C(l) 3.24", "C2–C(l) 3.45"], "structure_Å": "C1 0.00 0.00 1.12; C2 -0.02 -1.32 1.50; H3 -0.01 -1.77 2.50; Rh(s) -1.40 -0.79 -0.12; Rh(s) 0.01 1.61 0.05; Rh(s) 1.41 -0.74 -0.12; Rh(s) 0.03 -3.07 0.04; C(l) 1.43 -3.99 1.39; C(l) 0.02 3.23 1.38; C(l) -2.88 -3.23 1.82"}, "run_times": ["a search for a fragment's layers with the learned potential PET-MAD (104 atoms): 1,546 s on 16 vCPUs (AMD EPYC).", "anneals by molecular dynamics, and relaxations with a learned potential, and not DFT (76 atoms): 81 s on one shared H100.", "relaxations with a learned potential, and not DFT, 2 runs (76 to 79 atoms): 2 to 3 s each on one shared H100.", "rev-vdW-DF2 relaxation of a slab in our DFT code, 9 runs (76 to 79 atoms): 43 to 272 s each on 16 vCPUs (AMD EPYC, Intel Xeon).", "rev-vdW-DF2 single point on a slab in our DFT code, with a search for lower electronic states, 4 runs (76 to 79 atoms): 33 to 343 s each on 16 vCPUs (AMD EPYC).", "a search for a fragment's poses with the learned potential PET-MAD (67 atoms): 129 s on 16 vCPUs (AMD EPYC).", "a search for a fragment's poses among spectators with the learned potential PET-MAD (79 atoms): 189 s on 16 vCPUs (AMD EPYC).", "r²SCAN+rVV10 single point on a slab in our DFT code, with a search for lower electronic states, 2 runs (76 to 79 atoms): 191 to 537 s each on 16 vCPUs (AMD EPYC, Intel Xeon).", "optB88-vdW single point on a slab in our DFT code, with a search for lower electronic states, 2 runs (76 to 79 atoms): 56 to 203 s each on 16 vCPUs (AMD EPYC, Intel Xeon).", "RPBE single point on a slab in our DFT code, with a search for lower electronic states, 2 runs (76 to 79 atoms): 42 to 45 s each on 16 vCPUs (AMD EPYC).", "rev-vdW-DF2 force constants of an adsorbate by finite differences in our DFT code (79 atoms): 313 s on 16 vCPUs (AMD EPYC)."]}